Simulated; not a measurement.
{"formula": "ErBi2O4I", "space_group": "P4/mmm", "property": "band gap under pressure", "method": {"name": "r²SCAN, from cells of slightly less and more volume with the shape and atoms relaxed, at 0 K", "program": "our DFT code", "known_error": "In our tests of r²SCAN on nine mostly stiff crystals without moments, the gap's dE/d ln V was on average 1.0 eV from the measured one and its dE/dP 7 meV per GPa, though a soft crystal's error per GPa can be many times that; none of those tests used our PAW files with 4f in the core."}, "notes": ["With 4f held in the core, the band edges are those of the other electrons, and the real crystal may have a 4f level between them.", "The slopes leave out spin–orbit coupling, which can change them.", "The remaining notes are on the crystal's structure and ground state.", "Er is calculated as trivalent, with its 4f electrons held in the core, so their moment and levels are left out. Its PAW file is pslibrary's, regenerated with an added f projector that was set by agreement with VASP.", "The gap in r²SCAN is typically 20 to 30% too narrow, by our tests.", "With spin–orbit coupling a gap in r²SCAN is usually too narrow, so it needn't be nearer the real one than the gap without."], "values": {"gap_slope_with_pressure_meV_per_GPa": 106, "gap_slope_with_log_volume_eV": -7.2, "least_direct_gap_slope_with_log_volume_eV": -7.99, "hydrostatic_bulk_modulus_GPa": 67.8}, "structure": {"cell": {"a": 3.889, "c": 9.667}, "sites": [["Er", "1a", 0, 0, 0], ["Bi", "2h", 0.5, 0.5, 0.2532], ["O", "4i", 0, 0.5, 0.1394], ["I", "1b", 0, 0, 0.5]], "relaxed_in": "r²SCAN", "starting_structure": "a measured one from the Crystallography Open Database"}, "ground_state": {"method": "r²SCAN", "program": "Our DFT code, and our DFT code for spin–orbit coupling", "energy_above_hull_meV_per_atom": 0, "band_gap_eV": 1.79, "band_gap_with_spin_orbit_eV": 1.36, "magnetic_order_without_4f_moments": "none"}, "notes_on_the_results": {"notes": ["With 2% less and more volume (steps of 0.02 in ln V), and the shape and atoms relaxed, the pressure changes by +1.43 and −1.29 GPa, which is a bulk modulus of 67.8 GPa. Each 1% of volume changes a by 0.18% and c by 0.64%.", "The r²SCAN gap changes by +139 meV when squeezed and by −149 meV when stretched, so dE/d ln V is −7.20 eV and dE/dP is 106.3 meV per GPa.", "The least direct gap changes by +155 meV when squeezed and by −164 meV when stretched, so its dE/d ln V is −7.99 eV and its dE/dP is 117.8 meV per GPa.", "The remaining notes are on the crystal's structure and ground state.", "The earlier builds can't add it with PAW files that hold 4f electrons in the core. The two runs' gaps are 1.36 eV with the coupling and 1.78 eV without it, and the gap that is given adds that change to the ground state's own."]}, "run_times": {"this_property": ["Our DFT code, r²SCAN relaxation in a fixed cell, 5 runs (8 atoms, 256 k-points): from 13 s (1 step) to 25 s (4 steps) on 4 vCPUs (AMD EPYC), summing to 95 s.", "Our DFT code, r²SCAN single point with band energies, 3 runs (8 atoms, bands at 24 k-points): from 7 s to 8 s (both of those: 72 k-points) on 4 vCPUs (AMD EPYC), summing to 22 s.", "Together these used 7.8 vCPU-minutes."]}}